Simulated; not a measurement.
{"material": "amorphous SiO₂/largely crystalline HfO₂ with an oxide layer of 75% P and 25% In", "family": "dipole layers between amorphous silica and largely crystalline hafnia", "design": {"dopant": "P", "codopant": "In", "share": 25}, "added_cations_1e14_per_cm2": {"In": 1.81, "P": 5.44}, "method": "Learned potentials made this structure. NEP89 quenched the two films, and PET-MAD relaxed them, and then, with every mass set to 25 u, melted the middle of the stack at 5000 K, held it at 3200 K for 4.5 ps, cooled it to 1400 K in 9 ps and then to 100 K, and relaxed it. r²SCAN at 500 eV (PAW, Γ point, dipole correction) then relaxed it for up to 12 steps, towards 0.12 eV/Å. Atoms tagged 0 stayed where the potentials put them, and those tagged 2 moved as one body. The undoped stacks' and crystalline oxides' values were calculated beforehand in the DFT code, with the same PAW files. A threshold shift is the vacuum step of a blank, which is the same stack with a layer of HfO₂, less this stack's. In trials with P alone, no chain of bonds joined the silica to the hafnia in 3 of 16 cells. The shift of such a cell is that of two separate faces with the oxide between them, and not of a bonded gate stack.", "check_against_measurements": "This method missed its check: for six elements, differences between mean shifts were 0.32 V off, where 0.25 was allowed and predicting no change gives 0.44. That supports a large change's direction, and not its size. The other quantities are unchecked. No measured shift was compared for In. No measured shift was compared for P.", "limits": "There is no silicon channel, gate metal or fixed charge, and the layer was put at the interface by hand. The potentials have no explicit long-range electrostatics. PET-MAD's energies favour large dipoles more than r²SCAN's do, so it probably exaggerates differences between layers. The slab's free faces can set its gap. The melt's height is fixed by an assumed volume for each oxide, which the added thickness mostly repeats.", "note": "This is one small glass. Its step scatters from glass to glass by 0.6 to 1.2 V, depending on the layer, so only the mean of many is a prediction. A state's shares are as the DFT code divides it among the atoms, and another division would give other shares.", "zero_of_the_shifts": "The blank only adds HfO₂ to HfO₂, which should shift nothing, yet its vacuum step lies 0.26 ± 0.05 V from that of the stack with no layer, for an unknown cause. So the zero of these shifts is unsure by about that much, and those from the blank were mostly more negative than the measured ones.", "threshold_shift_of_all_cells_V": {"mean": -0.354, "standard_error": 0.098, "cells": 124, "mean_from_the_stack_with_no_layer": -0.081}, "r2SCAN": {"vacuum_step_hafnia_less_silica_eV": 2.255, "slab_gap_eV": 1.966, "highest_filled_state_shares": {"O": 0.96, "Si": 0.0, "Hf": 0.04, "In": 0.0, "P": 0.0}, "lowest_empty_state_shares": {"O": 0.67, "Si": 0.32, "Hf": 0.0, "In": 0.0, "P": 0.0}, "threshold_shift_V": -3.224, "largest_force_left_eV_per_angstrom": 0.06, "dopants": {"In": {"effective_coordination_number": 4.95, "oxygen_bond_angstrom": 2.104, "share_of_its_oxygens_on_Si": 0.11, "share_of_its_oxygens_on_Hf": 0.22}, "P": {"effective_coordination_number": 3.95, "oxygen_bond_angstrom": 1.538, "share_of_its_oxygens_on_Si": 0.17, "share_of_its_oxygens_on_Hf": 0.58}}, "Si_O_Si_bridges": 45, "oxygens_on_one_Si": 5, "O_O_bonds": 0}, "structure_from_the_learned_potentials": {"cell_angstrom": [10.5, 10.5, 30.0], "elements": "O O O Si O O Si O O Si Si Si O O Si Si O Si O Si O Si Si Si O O Si O Si O O O Si Si O O Si O O Si O O Si O O O O O O O O O O Si O Si Si O O Si O O O O O O O O Si O O O O Hf Hf O O O O O O O O Hf Hf O O Hf O O O Hf O O O O Hf Hf O O O O Hf O Hf O O O Hf O Hf Hf O O O O O Hf Hf Hf O O O Hf Hf O O Hf O Hf O O O Hf O Hf O O O O Hf O Hf O O O O O O In P O P O P O P O In O O O O O O P O O P O", "tags": "01101111001111000100001000001101110101111011110100001100111001111000101021211221222121121211111111222211122221221211122112212211122222112112221111111111111111111111111111", "positions_angstrom": [[9.99, 1.163, 5.305], [7.379, 0.183, 11.314], [5.287, 0.185, 13.058], [6.334, 0.602, 7.095], [9.977, 8.107, 9.292], [8.089, 6.206, 13.51], [8.776, 4.765, 13.192], [1.091, 0.579, 12.568], [8.33, 4.993, 7.798], [7.31, 4.896, 9.062], [10.4, 1.804, 9.255], [5.653, 8.238, 9.808], [7.438, 8.648, 9.794], [9.891, 3.145, 10.007], [10.016, 8.405, 7.686], [2.273, 7.023, 6.915], [2.165, 5.665, 6.017], [8.255, 7.743, 13.068], [5.89, 4.426, 8.381], [10.462, 2.546, 6.094], [2.137, 4.033, 8.086], [7.879, 7.685, 5.872], [4.387, 5.764, 11.29], [8.198, 4.75, 6.181], [9.816, 9.944, 7.185], [5.176, 10.099, 6.543], [4.969, 8.501, 6.765], [7.59, 0.715, 6.077], [6.545, 3.696, 11.706], [7.842, 6.244, 9.817], [8.616, 7.689, 7.309], [7.62, 3.694, 12.893], [0.233, 4.118, 11.002], [8.7, 7.551, 10.127], [2.608, 6.528, 8.44], [7.316, 3.853, 10.292], [9.007, 10.452, 5.86], [9.727, 4.97, 11.914], [3.587, 4.875, 10.205], [7.853, 10.428, 9.803], [3.332, 1.647, 11.881], [3.49, 7.952, 6.321], [6.189, 9.817, 12.081], [9.074, 7.774, 11.66], [9.265, 0.617, 9.552], [5.76, 2.312, 11.685], [8.546, 9.016, 5.108], [2.16, 2.21, 21.141], [6.987, 0.029, 8.46], [0.841, 7.789, 6.964], [8.214, 6.169, 5.338], [1.482, 3.083, 5.734], [5.222, 9.398, 10.816], [4.698, 1.669, 12.708], [6.249, 7.796, 6.027], [5.566, 3.624, 6.982], [2.331, 5.154, 9.237], [6.855, 8.535, 12.81], [1.285, 1.36, 9.99], [2.477, 4.132, 6.502], [10.492, 2.224, 7.677], [8.781, 3.932, 16.636], [4.227, 7.287, 14.395], [5.311, 6.846, 10.481], [1.259, 3.201, 11.834], [5.664, 2.043, 7.295], [4.088, 3.887, 6.354], [4.992, 8.235, 8.354], [1.72, 1.631, 11.598], [6.736, 4.058, 5.934], [0.988, 5.247, 10.113], [9.41, 3.754, 5.751], [3.475, 0.389, 22.878], [8.353, 0.449, 20.836], [2.063, 5.646, 23.363], [7.434, 1.065, 18.832], [1.949, 10.366, 19.064], [8.684, 2.147, 24.843], [8.686, 9.143, 24.844], [2.091, 5.557, 21.126], [0.948, 0.396, 23.078], [6.199, 3.898, 23.078], [0.626, 9.147, 24.89], [6.572, 4.01, 20.736], [9.98, 0.396, 24.47], [3.399, 5.401, 19.007], [1.287, 3.618, 19.101], [2.064, 9.146, 23.363], [7.457, 5.745, 21.254], [8.685, 5.648, 24.845], [9.21, 4.18, 19.653], [8.551, 2.936, 18.347], [7.444, 2.219, 21.255], [9.887, 8.746, 16.556], [10.171, 7.016, 20.58], [0.771, 3.928, 16.26], [3.839, 6.822, 20.395], [8.58, 10.148, 17.86], [8.727, 7.39, 22.885], [3.434, 9.144, 24.836], [8.728, 0.391, 22.887], [0.625, 2.147, 24.891], [1.044, 1.616, 19.559], [3.348, 8.283, 18.498], [1.044, 7.138, 16.253], [6.2, 0.398, 23.077], [3.474, 3.893, 22.88], [0.946, 3.896, 23.075], [4.727, 7.396, 24.465], [0.798, 6.094, 18.057], [7.315, 9.147, 23.371], [2.062, 2.147, 23.362], [7.414, 9.197, 21.325], [5.873, 2.146, 24.891], [3.504, 2.798, 18.551], [9.909, 6.009, 15.719], [4.992, 2.641, 20.58], [4.727, 0.395, 24.463], [9.98, 3.895, 24.469], [2.456, 4.399, 17.479], [6.609, 3.491, 18.749], [0.949, 7.395, 23.077], [6.2, 7.398, 23.08], [3.311, 3.779, 20.534], [4.727, 3.896, 24.464], [5.874, 5.646, 24.892], [3.092, 8.864, 20.776], [8.332, 7.497, 20.681], [7.804, 6.969, 18.716], [7.314, 2.147, 23.37], [3.432, 2.144, 24.833], [3.434, 5.647, 24.835], [0.627, 5.645, 24.89], [9.979, 7.395, 24.469], [4.871, 5.205, 21.019], [0.365, 5.39, 19.822], [3.476, 7.392, 22.878], [9.129, 9.425, 19.564], [10.087, 1.319, 20.724], [8.724, 3.894, 22.887], [7.314, 5.647, 23.372], [5.874, 9.148, 24.891], [5.231, 1.816, 18.709], [8.178, 10.292, 15.755], [5.76, 6.99, 17.164], [4.759, 2.456, 14.135], [3.458, 3.446, 15.958], [10.496, 0.022, 14.868], [3.283, 6.4, 12.275], [4.01, 7.773, 16.438], [6.478, 7.646, 18.346], [2.196, 8.789, 15.93], [2.96, 7.328, 13.534], [3.124, 1.0, 15.299], [3.209, 9.553, 19.396], [9.87, 1.376, 18.036], [9.433, 9.57, 15.297], [5.622, 7.56, 19.646], [1.93, 10.161, 14.236], [2.743, 8.725, 12.952], [9.66, 4.03, 14.337], [9.146, 8.533, 14.156], [2.754, 6.115, 16.486], [6.784, 9.104, 17.954], [5.476, 4.865, 12.035], [4.098, 2.134, 15.552], [4.423, 10.49, 19.228], [1.671, 6.801, 14.182], [9.946, 4.487, 15.803], [5.162, 1.722, 16.59]]}, "structure_after_r2SCAN": {"cell_angstrom": [10.5, 10.5, 30.0], "elements": "O O O Si O O Si O O Si Si Si O O Si Si O Si O Si O Si Si Si O O Si O Si O O O Si Si O O Si O O Si O O Si O O O O O O O O O O Si O Si Si O O Si O O O O O O O O Si O O O O Hf Hf O O O O O O O O Hf Hf O O Hf O O O Hf O O O O Hf Hf O O O O Hf O Hf O O O Hf O Hf Hf O O O O O Hf Hf Hf O O O Hf Hf O O Hf O Hf O O O Hf O Hf O O O O Hf O Hf O O O O O O In P O P O P O P O In O O O O O O P O O P O", "tags": "01101111001111000100001000001101110101111011110100001100111001111000101021211221222121121211111111222211122221221211122112212211122222112112221111111111111111111111111111", "positions_angstrom": [[9.99, 1.163, 5.305], [7.322, 0.224, 11.307], [5.256, 0.231, 13.07], [6.334, 0.602, 7.095], [9.959, 8.126, 9.29], [7.994, 6.21, 13.44], [8.69, 4.762, 13.182], [0.866, 0.675, 12.536], [8.33, 4.993, 7.798], [7.31, 4.896, 9.062], [10.373, 1.808, 9.261], [5.628, 8.256, 9.825], [7.42, 8.662, 9.809], [9.842, 3.153, 9.986], [10.016, 8.405, 7.686], [2.273, 7.023, 6.915], [2.165, 5.665, 6.017], [8.185, 7.761, 13.074], [5.89, 4.426, 8.381], [10.462, 2.546, 6.094], [2.137, 4.033, 8.086], [7.879, 7.685, 5.872], [4.319, 5.833, 11.322], [8.198, 4.75, 6.181], [9.816, 9.944, 7.185], [5.176, 10.099, 6.543], [4.969, 8.501, 6.765], [7.59, 0.715, 6.077], [6.439, 3.727, 11.72], [7.848, 6.259, 9.79], [8.616, 7.689, 7.309], [7.538, 3.688, 12.878], [0.183, 4.137, 10.985], [8.688, 7.566, 10.146], [2.608, 6.528, 8.44], [7.249, 3.885, 10.313], [9.007, 10.452, 5.86], [9.662, 4.949, 11.905], [3.536, 4.907, 10.237], [7.826, 10.438, 9.821], [3.236, 1.561, 11.906], [3.49, 7.952, 6.321], [6.131, 9.856, 12.083], [9.039, 7.802, 11.674], [9.238, 0.623, 9.544], [5.611, 2.367, 11.676], [8.546, 9.016, 5.108], [1.751, 2.293, 21.151], [6.987, 0.029, 8.46], [0.841, 7.789, 6.964], [8.214, 6.169, 5.338], [1.482, 3.083, 5.734], [5.183, 9.436, 10.796], [4.596, 1.691, 12.742], [6.249, 7.796, 6.027], [5.566, 3.624, 6.982], [2.299, 5.163, 9.249], [6.788, 8.547, 12.762], [1.261, 1.371, 9.968], [2.477, 4.132, 6.502], [10.492, 2.224, 7.677], [8.468, 4.028, 16.579], [4.01, 7.459, 14.375], [5.29, 6.856, 10.472], [1.262, 3.246, 11.766], [5.664, 2.043, 7.295], [4.088, 3.887, 6.354], [4.992, 8.235, 8.354], [1.642, 1.647, 11.593], [6.736, 4.058, 5.934], [0.913, 5.261, 10.057], [9.41, 3.754, 5.751], [3.046, 0.456, 22.906], [7.941, 0.532, 20.874], [1.633, 5.713, 23.391], [7.05, 1.173, 18.822], [1.549, 10.519, 19.087], [8.254, 2.214, 24.871], [8.256, 9.21, 24.872], [1.71, 5.659, 21.148], [0.518, 0.463, 23.106], [5.769, 3.964, 23.106], [0.196, 9.214, 24.918], [6.14, 4.077, 20.828], [9.55, 0.462, 24.498], [3.041, 5.567, 19.037], [1.06, 3.749, 19.142], [1.634, 9.213, 23.392], [7.063, 5.806, 21.256], [8.255, 5.714, 24.873], [8.99, 4.254, 19.56], [8.164, 3.067, 18.329], [7.017, 2.276, 21.273], [9.662, 8.84, 16.582], [9.79, 7.098, 20.571], [0.487, 3.979, 16.386], [3.468, 6.914, 20.488], [8.197, 10.263, 17.88], [8.297, 7.457, 22.914], [3.004, 9.211, 24.864], [8.298, 0.458, 22.915], [0.195, 2.214, 24.919], [0.615, 1.746, 19.583], [2.939, 8.488, 18.367], [0.778, 7.236, 16.25], [5.77, 0.465, 23.106], [3.044, 3.96, 22.908], [0.516, 3.963, 23.103], [4.297, 7.463, 24.493], [0.512, 6.276, 18.036], [6.886, 9.214, 23.399], [1.632, 2.214, 23.391], [7.02, 9.258, 21.334], [5.443, 2.213, 24.92], [3.253, 2.968, 18.504], [9.69, 6.061, 15.688], [4.575, 2.71, 20.614], [4.297, 0.462, 24.492], [9.55, 3.962, 24.497], [2.231, 4.501, 17.497], [6.259, 3.611, 18.83], [0.519, 7.462, 23.105], [5.771, 7.464, 23.108], [2.902, 3.863, 20.576], [4.297, 3.963, 24.492], [5.444, 5.712, 24.92], [2.707, 8.947, 20.709], [7.948, 7.554, 20.74], [7.416, 7.063, 18.758], [6.884, 2.214, 23.398], [3.002, 2.211, 24.862], [3.004, 5.714, 24.863], [0.197, 5.712, 24.918], [9.55, 7.462, 24.497], [4.463, 5.29, 21.091], [0.069, 5.535, 19.783], [3.046, 7.459, 22.907], [8.74, 9.537, 19.552], [9.666, 1.419, 20.733], [8.295, 3.961, 22.915], [6.885, 5.714, 23.4], [5.444, 9.215, 24.919], [4.898, 1.911, 18.761], [7.889, 10.283, 15.72], [5.44, 7.062, 17.156], [4.609, 2.524, 14.132], [3.193, 3.54, 15.89], [10.21, 0.131, 14.861], [3.211, 6.558, 12.215], [3.725, 7.892, 16.429], [6.104, 7.739, 18.361], [1.907, 8.884, 15.838], [2.764, 7.469, 13.487], [2.916, 1.097, 15.201], [2.812, 9.676, 19.35], [9.477, 1.51, 18.024], [9.199, 9.639, 15.332], [5.191, 7.665, 19.616], [1.655, 10.252, 14.232], [2.533, 8.858, 12.891], [9.547, 4.057, 14.351], [9.017, 8.552, 14.187], [2.481, 6.209, 16.436], [6.405, 9.196, 17.947], [5.405, 4.923, 12.059], [3.866, 2.232, 15.537], [4.025, 10.62, 19.215], [1.48, 6.881, 14.061], [9.704, 4.543, 15.838], [4.894, 1.822, 16.597]]}, "run_times": ["melt and quench of 2 cells with the learned potential PET-MAD, 64 runs (170 atoms): 2,141 to 4,055 s each on 4 vCPUs (AMD EPYC, Intel Xeon).", "r²SCAN relaxation, 128 runs (170 atoms): 120 to 1,456 s each on 16 vCPUs (AMD EPYC, Intel Xeon).", "HSE06 single point, 4 runs (170 atoms): 403 to 1,291 s each on 16 vCPUs (AMD EPYC, Intel Xeon)."]}